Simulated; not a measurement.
{"formula": "CeC2", "space_group": "I4/mmm", "property": "magnetic ground state among collinear orders", "method": {"name": "r²SCAN", "program": "dft", "known_error": "On compounds of Ce, Yb and the actinides in our tests, it told rightly whether a magnet has a net moment or is an antiferromagnet in 29 of 41, and gave moments to 30 of 43 that have no magnetic order."}, "notes": ["The moments are spins alone, and a site's is that within a sphere whose radius is about 0.4 of its atom's shortest bond.", "r²SCAN leaves the 4f electron of trivalent Ce at the Fermi level, which can make an insulator a metal. A partly filled 4f shell has several states in r²SCAN, and a calculation can end in one that is up to 0.1 eV per atom above the lowest.", "r²SCAN can give a metal moments that are too large, or that the real one lacks, and can choose the wrong order.", "The moment on Ce is the spin alone, without the orbital moment, which opposes the spin and is usually larger."], "caution": "Some of these results are doubtful; see the notes after them.", "values": {"magnetic_order": "antiferromagnetic", "kind_of_order_is_decided_in_this_method": true, "net_moment_μB_per_formula_unit": 0.0, "site_moments_μB": {"Ce": [0.73, -0.73]}, "list_of_orders": [{"order": "the ground state's order (spins opposed in none of the Ce–Ce pairs at 3.83 Å, all at 4.19 Å and none at 6.40 Å)", "energy_meV_per_magnetic_atom": -10.2}, {"order": "spins opposed in none of the Ce–Ce pairs at 3.83 Å, half at 4.19 Å and all at 6.40 Å", "energy_meV_per_magnetic_atom": -6.3}, {"order": "parallel spins", "energy_meV_per_magnetic_atom": 0}, {"order": "spins opposed in all of the Ce–Ce pairs at 3.83 Å, half at 4.19 Å and none at 6.40 Å", "energy_meV_per_magnetic_atom": 2.6}]}, "structure": {"cell": {"a": 3.812, "c": 6.394}, "sites": [["Ce", "2a", 0, 0, 0], ["C", "4e", 0, 0, 0.3984]], "relaxed_in": "r²SCAN", "starting_structure": "a measured one from the Crystallography Open Database"}, "measured": ["The measured magnetic order is antiferromagnetic, in a body-centred pattern of the first kind, by neutron diffraction, at low temperature (Atoji, The Journal of Chemical Physics, 1967).", "The measured ordered moment of its Ce atoms is 1.74 μB, at 5 K, by neutron diffraction, on a powder (Atoji, Journal of Chemical Physics, 1967). In Ce the orbital moment opposes the spin and is often the larger, so the measured moment can't be compared with a calculated spin, and any nearness of the two is chance.", "A real order can be non-collinear, or repeat over a longer distance than any of the few arrangements that are calculated.", "An ordered moment that is measured by neutrons includes the orbital part, and in an antiferromagnet is lowered by zero-point fluctuations of the spins, while a calculated one is the spin within a sphere."], "ground_state": {"method": "r²SCAN", "program": "dft", "energy_above_hull_meV_per_atom": 0}, "notes_on_the_results": {"notes": ["By their coarse meshes of k-points, the list's energies can be several meV off.", "Spins are parallel out to 3.81 Å, and opposed in all of the Ce–Ce pairs at 4.18 Å and in none at 5.39 Å. The spins form alternating (001) layers, 3.2 Å apart.", "This is the lowest state found from nine collinear starts. The list's distances and energies, per Ce, are from rougher runs with fewer k-points, on the structure relaxed from parallel spins. With the two compared states relaxed and with the full k-points, this state lies 9.1 meV per Ce below parallel spins. The list leaves out further states, from +3.7 up."]}}